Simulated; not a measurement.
{"formula": "Rh3Al", "space_group": "I4/mmm", "property": "plasma frequency and Fermi velocity", "method": {"name": "r²SCAN", "program": "The DFT code and BoltzTraP2 26.3.1", "known_error": "In our tests on 28 metals, its plasma frequencies missed the measured ones by 13% in the median and were mostly too high, most of all in the magnets Fe and FeSn, at 1.7 and 2.6 times the measured."}, "notes": ["BoltzTraP2 interpolated the bands from 5517 irreducible k-points. The sums over the Fermi surface are at 300 K, without spin–orbit coupling. The plasma frequency is Drude's, unscreened. All electrons are taken to have one mean free path λ, which isn't calculated. Correlations that make electrons heavier are left out."], "structure": {"cell": {"a": 3.832, "c": 7.443}, "sites": [["Rh", "2a", 0, 0, 0], ["Rh", "4d", 0, 0.5, 0.25], ["Al", "2b", 0, 0, 0.5]], "relaxed_in": "r²SCAN", "starting_structure": "a calculated one from the Open Quantum Materials Database"}, "values": {"plasma_frequency_eV": 3.17, "rms_fermi_velocity_1e5_m_per_s": 2.91, "resistivity_times_mean_free_path_1e-16_ohm_m2": 16.9, "lowest_plasma_frequency_eV": 3.1, "highest_plasma_frequency_eV": 3.2, "resistivity_times_mean_free_path_along_best_axis_1e-16_ohm_m2": 16.5, "resistivity_times_mean_free_path_along_worst_axis_1e-16_ohm_m2": 17.9}, "ground_state": {"method": "r²SCAN", "program": "dft", "energy_above_hull_meV_per_atom": 67, "magnetic_order": "none"}, "notes_on_the_results": {"notes": ["The plasma frequency is 3.20 eV in the ab plane and 3.10 along c, with a root mean square of 3.17. On their own k-mesh, these sums have 0.62 states per eV and atom at the Fermi level.", "The resistivity times λ is 16.5 × 10⁻¹⁶ Ω m² in the ab plane and 17.9 along c, with a harmonic mean of 16.9."]}, "run_times": {"this_property": ["r²SCAN single point with band energies, 7 runs (4 atoms, 800 k-points): from 7 s (bands at 320 k-points) to 13 s (bands at 851 k-points) on 4 vCPUs, summing to 68 s.", "r²SCAN single point with band energies, 4 runs (4 atoms, 800 k-points): from 6 s (bands at 1,839 k-points) to 11 s (bands at 2,041 k-points) on 16 vCPUs (AMD EPYC), summing to 34 s.", "BoltzTraP2, band interpolation and Boltzmann transport, 4 runs (4 atoms, 6 bands): from 6 s (163 irreducible k-points) to 49 s (2,041 irreducible k-points) on 4 vCPUs (AMD EPYC), summing to 82 s.", "BoltzTraP2, band interpolation and Boltzmann transport (4 atoms, 6 bands, 5,517 irreducible k-points): 2.6 min on 32 vCPUs (AMD EPYC).", "Together these used 1.7 vCPU-hours."]}}